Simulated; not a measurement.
{"formula": "Nd3Pt2", "space_group": "R-3", "property": "optical response and colour of a metal", "method": {"name": "r²SCAN", "program": "our DFT code", "known_error": "In our tests on 21 metals, its reflectance near 633 nm missed the measured one by 4 percentage points in the median, but by 19 to 28 in copper, TiN and AuAl₂, and in an earlier test by 38 in VN."}, "notes": ["The spectrum is that of independent particles, without local fields or spin–orbit coupling. The free electrons' damping isn't calculated, but taken as 0.1 eV. The transitions between bands are smeared by 0.1 eV, and their lifetimes, which would smooth peaks and dips, are left out.", "A reflectance is a flat surface's at normal incidence, and the colour is that of its mirror reflection in daylight. They and ε are means over polarisations. The film is free-standing and has that mean ε, and the sunlight is AM1.5G. The sphere is far smaller than the wavelength, and a value for a range is a mean over photon energy. The dip is the lowest clear local minimum from 390 to 750 nm, and its place is only rough.", "The 4f electrons of Nd are held in the core, so every transition from or to them is missing.", "The lowest plasmon is taken as the first energy at which ε₁ rises through zero with an ε₂ under 2, or under 5 if that zero is sharp. The strongest peak of energy loss can lie far higher. Over 8 eV ε₁ often grazes zero, so the plasmon can be many eV wide, and another zero could have counted. Its energy hasn't been tested against measurement.", "The remaining notes are on the crystal's structure and ground state.", "Nd is calculated as trivalent, with its 4f electrons held in the core, so their moment and levels are left out. Its PAW file is pslibrary's, regenerated with an added f projector that was set by agreement with VASP.", "The ground state's values with spin–orbit coupling are our DFT code's without it, plus the changes that VASP finds in r²SCAN, since our DFT code can't add it with our PAW files that hold 4f electrons in the core."], "values": {"unscreened_plasma_energy_of_free_electrons_eV": 2.07, "least_unscreened_plasma_energy_over_polarisations_eV": 2.01, "polarisation_of_plasmon_and_onset": "none, as they are those of the mean ε", "lowest_plasmon_eV": 11.61, "interband_onset_eV": null, "reflectance_percent": {"450 nm": 45, "550 nm": 55, "633 nm": 60, "650 nm": 60}, "permittivity_at_633_nm": {"ε1": -6.5, "ε2": 19}, "dip_in_reflectance": {"wavelength_nm": 410, "reflectance_percent": 37}, "interband_ε2": {"0.5 eV": 92, "0.75 eV": 54, "1 eV": 39, "1.25 eV": 31, "1.5 eV": 25, "2 eV": 18, "3 eV": 8.6, "5 eV": 7.6}, "plasmonic_quality_−ε1/ε2_at_633_nm": 0.35, "colour_CIELAB": {"L*": 79, "a*": 1, "b*": 11, "C*": 11}, "sunlight_absorbed_by_an_opaque_piece_percent": 41, "daylight_through_a_10_nm_film_percent": 31, "width_of_hyperbolic_range_eV": 0.0, "absorption_of_a_small_sphere_in_water_um2_per_um3": {"400 to 700 nm": 22, "700 to 1350 nm": 5.2}, "mean_interband_ε2_from_800_to_2500_nm": 43}, "structure": {"cell": {"a": 8.978, "c": 17.086}, "sites": [["Nd", "3a", 0, 0, 0], ["Nd", "6c", 0, 0, 0.1992], ["Nd", "18f", 0.012, 0.2584, 0.5919], ["Pt", "18f", 0.0178, 0.6134, 0.5706]], "relaxed_in": "r²SCAN", "starting_structure": "a calculated one from the Materials Project"}, "ground_state": {"method": "r²SCAN", "program": "our DFT code", "energy_above_hull_meV_per_atom": 10, "magnetic_order_without_4f_moments": "none"}, "notes_on_the_results": {"notes": ["The free electrons' plasma energy is 2.07 eV (2.1 across c and 2.0 along c). The mean ε₁ first rises through zero at 2.89 eV, but with an ε₂ of 8.4 that is too damped to count as a plasmon. The lowest zero that is sharp, or has little loss, is the plasmon at 11.61 eV.", "Up to 8 eV, the mean ε₂ of the transitions between bands has a local peak of 11 at 3.6 eV. It is already over 1 at 0.3 eV, the lowest energy that is looked at, so no onset is given. A clear window, in which it stays under 1 just above the plasmon, is looked for only where the plasmon lies under 5 eV.", "At 633 nm, depending on the polarisation, it reflects 59% across c and 62% along c, a contrast of 3 points.", "Between 0.5 and 5 eV, a small sphere of it in water absorbs with its most prominent peak at 2.84 eV, where its cross-section for each volume is 32 μm² per μm³ and ε is −0.58 + 8.2i for the polarisation that absorbs most. By 5 eV that cross-section has risen further, to 71. The sphere's plasmon needs ε₁ near −3.5 and a small ε₂.", "From 3.23 eV to 4.06 eV, ε₁ is negative for one polarisation and positive for another. But to count as hyperbolic it has to be larger in size than ε₂ in both, and no such range is 0.05 eV wide. Within that stretch it comes nearest at 3.65 eV, where ε is 1.6 + 11i across c and −1.5 + 11i along c."]}, "run_times": {"this_property": ["Our DFT code, r²SCAN single point with independent-particle optics (15 atoms, 162 k-points, 184 empty bands): 22 min on 16 vCPUs (AMD EPYC)."]}}